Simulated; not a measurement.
{"formula": "Mo2S3", "space_group": "P2_1/m", "property": "shifts of the vibrations at Γ with pressure", "method": {"name": "harmonic modes at Γ, from force constants by displacements in r²SCAN, in cells with 2% less and more volume, with the shape and atoms relaxed, in the same magnetic order", "program": "The DFT code, with our own scripts for the modes and their slopes", "known_error": "In our only test on a metal, Sb, the slope was nearly twice the measured one, while in 14 insulators without moments, half of 62 measured slopes, all under 10 cm⁻¹ per GPa, were met within 0.4."}, "notes": ["A Grüneisen parameter is −d ln ν/d ln V, and a slope is that times the frequency over the bulk modulus, both at zero pressure and 0 K.", "In our tests, two codes' Grüneisen parameters differed by up to 0.15 for lines above 170 cm⁻¹, and mostly by up to 0.4 for those from 90 to 150, and none under 90 was compared. For a line near 90 cm⁻¹ that pressure softens fast, they were −5.9 and −4.4.", "In our tests on 20 non-magnetic metals in r²SCAN, 1.5 times the k-points along each axis changed the highest line's Grüneisen parameter by 3% or less in 18, and by 10 and 14% in the other two.", "The cell's angles change too, so the axes' changes needn't add up to the volume's.", "The k-points can move a metal's low modes far: in our tests a denser mesh raised one by half in one metal, and made a large imaginary one real in another.", "Wavevectors q are in the reciprocal axes of the conventional cell."], "caution": "Some of these results are doubtful; see the notes after them.", "structure": {"cell": {"a": 6.138, "b": 3.208, "c": 8.693, "beta": 102.66}, "sites": [["Mo", "2e", 0.1072, 0.25, 0.1233], ["Mo", "2e", 0.3147, 0.25, 0.511], ["S", "2e", 0.5043, 0.25, 0.3043], ["S", "2e", 0.7266, 0.25, 0.0142], ["S", "2e", 0.9706, 0.25, 0.6578]], "relaxed_in": "r²SCAN", "starting_structure": "a measured one from the Crystallography Open Database"}, "values": {"highest_mode_slope_cm-1_per_GPa": 1.9, "highest_mode_gruneisen_parameter": 0.43, "least_gruneisen_parameter_of_modes_from_50_cm-1": 0.32, "modes": [{"frequency_cm-1": 100, "symmetry": "Au", "allowed_in": "infrared", "gruneisen_parameter": 1.8, "slope_cm-1_per_GPa": 1.7, "kinetic_energy_and_motion": "Mo 77%, S 23%"}, {"frequency_cm-1": 108, "symmetry": "Bu", "allowed_in": "infrared", "gruneisen_parameter": 2.8, "slope_cm-1_per_GPa": 2.9, "kinetic_energy_and_motion": "Mo 79%, S 21%"}, {"frequency_cm-1": 124, "symmetry": "Ag", "allowed_in": "Raman", "gruneisen_parameter": 1.4, "slope_cm-1_per_GPa": 1.7, "kinetic_energy_and_motion": "Mo 62%, S 38%"}, {"frequency_cm-1": 146, "symmetry": "Bu", "allowed_in": "infrared", "gruneisen_parameter": 1.7, "slope_cm-1_per_GPa": 2.3, "kinetic_energy_and_motion": "Mo 82%, S 18%"}, {"frequency_cm-1": 153, "symmetry": "Ag", "allowed_in": "Raman", "gruneisen_parameter": 2.1, "slope_cm-1_per_GPa": 3.1, "kinetic_energy_and_motion": "Mo 61%, S 39%"}, {"frequency_cm-1": 154, "symmetry": "Bg", "allowed_in": "Raman", "gruneisen_parameter": 1.0, "slope_cm-1_per_GPa": 1.4, "kinetic_energy_and_motion": "Mo 70%, S 30%"}, {"frequency_cm-1": 184, "symmetry": "Bg", "allowed_in": "Raman", "gruneisen_parameter": 0.94, "slope_cm-1_per_GPa": 1.6, "kinetic_energy_and_motion": "Mo 71%, S 29%"}, {"frequency_cm-1": 195, "symmetry": "Ag", "allowed_in": "Raman", "gruneisen_parameter": 1.25, "slope_cm-1_per_GPa": 2.3, "kinetic_energy_and_motion": "Mo 76%, S 24%"}, {"frequency_cm-1": 225, "symmetry": "Ag", "allowed_in": "Raman", "gruneisen_parameter": 1.54, "slope_cm-1_per_GPa": 3.3, "kinetic_energy_and_motion": "Mo 78%, S 22%"}, {"frequency_cm-1": 237, "symmetry": "Bu", "allowed_in": "infrared", "gruneisen_parameter": 2.34, "slope_cm-1_per_GPa": 5.3, "kinetic_energy_and_motion": "S 89%; stretches Mo–S"}, {"frequency_cm-1": 241, "symmetry": "Au", "allowed_in": "infrared", "gruneisen_parameter": 1.63, "slope_cm-1_per_GPa": 3.8, "kinetic_energy_and_motion": "S 92%; stretches Mo–S"}, {"frequency_cm-1": 249, "symmetry": "Bg", "allowed_in": "Raman", "gruneisen_parameter": 1.68, "slope_cm-1_per_GPa": 4.0, "kinetic_energy_and_motion": "S 94%; stretches Mo–S"}, {"frequency_cm-1": 277, "symmetry": "Ag", "allowed_in": "Raman", "gruneisen_parameter": 1.66, "slope_cm-1_per_GPa": 4.4, "kinetic_energy_and_motion": "S 89%; stretches Mo–S"}, {"frequency_cm-1": 305, "symmetry": "Bu", "allowed_in": "infrared", "gruneisen_parameter": 1.65, "slope_cm-1_per_GPa": 4.8, "kinetic_energy_and_motion": "S 79%, Mo 21%; stretches Mo–S"}, {"frequency_cm-1": 315, "symmetry": "Ag", "allowed_in": "Raman", "gruneisen_parameter": 1.37, "slope_cm-1_per_GPa": 4.1, "kinetic_energy_and_motion": "S 90%; stretches Mo–S"}, {"frequency_cm-1": 327, "symmetry": "Bu", "allowed_in": "infrared", "gruneisen_parameter": 0.32, "slope_cm-1_per_GPa": 1.0, "kinetic_energy_and_motion": "S 82%, Mo 18%"}, {"frequency_cm-1": 340, "symmetry": "Bu", "allowed_in": "infrared", "gruneisen_parameter": 0.88, "slope_cm-1_per_GPa": 2.9, "kinetic_energy_and_motion": "S 90%; stretches Mo–S"}, {"frequency_cm-1": 343, "symmetry": "Bg", "allowed_in": "Raman", "gruneisen_parameter": 0.56, "slope_cm-1_per_GPa": 1.8, "kinetic_energy_and_motion": "S 75%, Mo 25%"}, {"frequency_cm-1": 347, "symmetry": "Au", "allowed_in": "infrared", "gruneisen_parameter": 0.36, "slope_cm-1_per_GPa": 1.2, "kinetic_energy_and_motion": "S 76%, Mo 24%"}, {"frequency_cm-1": 355, "symmetry": "Bg", "allowed_in": "Raman", "gruneisen_parameter": 0.63, "slope_cm-1_per_GPa": 2.1, "kinetic_energy_and_motion": "S 73%, Mo 27%"}, {"frequency_cm-1": 358, "symmetry": "Ag", "allowed_in": "Raman", "gruneisen_parameter": 0.45, "slope_cm-1_per_GPa": 1.5, "kinetic_energy_and_motion": "S 62%, Mo 38%; stretches Mo–S"}, {"frequency_cm-1": 368, "symmetry": "Au", "allowed_in": "infrared", "gruneisen_parameter": 0.56, "slope_cm-1_per_GPa": 2.0, "kinetic_energy_and_motion": "S 75%, Mo 25%"}, {"frequency_cm-1": 372, "symmetry": "Ag", "allowed_in": "Raman", "gruneisen_parameter": 0.48, "slope_cm-1_per_GPa": 1.7, "kinetic_energy_and_motion": "S 53%, Mo 47%"}, {"frequency_cm-1": 423, "symmetry": "Ag", "allowed_in": "Raman", "gruneisen_parameter": 0.7, "slope_cm-1_per_GPa": 2.8, "kinetic_energy_and_motion": "S 90%; stretches Mo–S"}, {"frequency_cm-1": 441, "symmetry": "Bu", "allowed_in": "infrared", "gruneisen_parameter": 0.58, "slope_cm-1_per_GPa": 2.5, "kinetic_energy_and_motion": "S 79%, Mo 21%; stretches Mo–S"}, {"frequency_cm-1": 448, "symmetry": "Ag", "allowed_in": "Raman", "gruneisen_parameter": 0.54, "slope_cm-1_per_GPa": 2.3, "kinetic_energy_and_motion": "S 93%; stretches Mo–S"}, {"frequency_cm-1": 469, "symmetry": "Bu", "allowed_in": "infrared", "gruneisen_parameter": 0.43, "slope_cm-1_per_GPa": 1.9, "kinetic_energy_and_motion": "S 74%, Mo 26%; stretches Mo–S"}], "bulk_modulus_GPa": 105, "percent_change_of_axes_for_1_percent_of_volume": {"a": 0.39, "b": 0.26, "c": 0.38}}, "ground_state": {"method": "r²SCAN", "program": "dft", "energy_above_hull_meV_per_atom": 63, "magnetic_order": "ferromagnetic", "kind_of_order_is_decided_in_this_method": false}, "notes_on_the_results": {"notes": ["If it's really a metal, free electrons largely hide the infrared lines.", "Its harmonic spectrum, by frozen waves, has a mode of 133i cm⁻¹ at q = (1/2, 1/2, 0), so the crystal may distort at 0 K, and all of this is for the undistorted structure. r²SCAN can invent an imaginary mode in a magnetic metal: in our test it gave a stable ferromagnet (hcp Co) a large one, in two programs.", "The remaining notes are on the crystal's structure and ground state.", "The magnetic order is undecided, since the lowest states are too close to rank with confidence. DFT often gives a metal weak moments that the real one lacks, so this one's may not be real."]}, "run_times": {"this_property": ["r²SCAN relaxation in a fixed cell, 9 runs (10 atoms, 528 k-points, spin-polarised): from 31 s to 56 s (both of those: 6 steps) on 16 vCPUs (AMD EPYC), summing to 5.8 min.", "r²SCAN finite-difference Γ-point phonons with their ground state, 3 runs (10 atoms, 528 k-points, spin-polarised): 10 to 12 min each on 16 vCPUs (AMD EPYC), summing to 34 min.", "Together these used 11 vCPU-hours."]}}